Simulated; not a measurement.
{"formula": "MnF5", "space_group": "P2_1", "property": "magnetic ordering temperature, exchange couplings and magnons", "method": {"name": "r²SCAN+U+rVV10 (U = 1.7 eV on Mn) fit to collinear orders' energies, with a classical Monte Carlo", "program": "The DFT code and UppASD 6.0.2", "known_error": "On oxides and fluorides with a U it was mostly too low, and came within a quarter of the measured ordering temperature for 7 of 9 in our first test but only 1 of 11 in a second, where it gave 0.1 to 2 times the measured one, and it was far too high for a ferromagnetic iodide."}, "notes": ["The couplings are from the energies of collinear orders, with the relaxed crystal held. 25 runs were made, in cells of up to 48 atoms. The k-meshes have 36 to 72 points.", "The Curie–Weiss temperature is much rougher than an ordering temperature, and can have the wrong sign where couplings compete.", "A coupling's neighbours are the number of such pairs that an atom of its first site has, on average.", "With the same couplings, quantum spins S would have mean-field and Curie–Weiss temperatures (S + 1)/S times as large as these classical ones.", "With a U the couplings and magnons may still be too strong. Classical spins order too low, which can hide that in the temperature.", "An element's sites are numbered as they come in the structure.", "The remaining notes are on the crystal's structure and ground state.", "In our tests on five chlorides and bromides, the gap in r²SCAN with a U was up to 1.5 eV too narrow. We have tested no fluoride, whose gap may be several eV too narrow.", "r²SCAN+U+rVV10 can choose the wrong magnetic order, or give one to a crystal that really has none."], "caution": "The crystal's structure or ground state is in some doubt; see the notes after the results.", "structure": {"cell": {"a": 5.141, "b": 8.569, "c": 6.695, "beta": 95.6}, "sites": [["Mn", "2a", 0.1606, 0, 0.0555], ["Mn", "2a", 0.2911, 0.4076, 0.5866], ["F", "2a", 0.1512, 0.136, 0.2424], ["F", "2a", 0.1972, 0.8299, 0.9259], ["F", "2a", 0.0488, 0.5876, 0.1197], ["F", "2a", 0.1304, 0.4017, 0.8381], ["F", "2a", -0.011, 0.42, 0.4569], ["F", "2a", 0.43, 0.084, 0.9693], ["F", "2a", 0.377, 0.8863, 0.2601], ["F", "2a", 0.5586, 0.9089, 0.6278], ["F", "2a", 0.2839, 0.2092, 0.615], ["F", "2a", 0.3244, 0.6029, 0.6373]], "relaxed_in": "r²SCAN+U+rVV10 (U = 1.7 eV on Mn)", "starting_structure": "a guess, made by putting other elements into another crystal's structure, and relaxing or resizing it with learned potentials"}, "values": {"curie_temperature_K": 37, "mean_field_temperature_K": 55, "curie_weiss_temperature_K": 55, "model_keeps_the_order": true, "magnon_bandwidth_meV": 25, "spin_wave_stiffness_meV_Å2": 38, "exchange_stiffness_pJ_per_m": 0.41, "mean_spins_with_what_they_induce_μB": {"Mn1": 2.0, "Mn2": 2.0}, "chief_couplings": [{"pair": "Mn1–Mn2", "distance_Å": 3.58, "neighbours": 1, "J_meV": -0.19}, {"pair": "Mn1–Mn2", "distance_Å": 3.61, "neighbours": 1, "J_meV": 0.6}, {"pair": "Mn1–Mn2", "distance_Å": 4.75, "neighbours": 1, "J_meV": 3.86}, {"pair": "Mn1–Mn2", "distance_Å": 4.79, "neighbours": 1, "J_meV": 1.21}, {"pair": "Mn1–Mn2", "distance_Å": 4.98, "neighbours": 1, "J_meV": 1.01}, {"pair": "Mn1–Mn2", "distance_Å": 5.42, "neighbours": 1, "J_meV": 0.36}, {"pair": "Mn1–Mn2", "distance_Å": 6.04, "neighbours": 1, "J_meV": 0.2}, {"pair": "Mn1–Mn1", "distance_Å": 4.63, "neighbours": 2, "J_meV": 4.02}, {"pair": "Mn1–Mn1", "distance_Å": 5.62, "neighbours": 2, "J_meV": 0.09}, {"pair": "Mn2–Mn2", "distance_Å": 4.98, "neighbours": 2, "J_meV": 1.92}, {"pair": "Mn2–Mn2", "distance_Å": 5.29, "neighbours": 2, "J_meV": 1.13}]}, "ground_state": {"method": "r²SCAN+U+rVV10", "program": "dft", "energy_above_hull_meV_per_atom": 62, "magnetic_order": "ferromagnetic"}, "notes_on_the_results": {"notes": ["They are fitted to E = −Σ J e·e over pairs of unit vectors, so a positive J favours parallel spins. There are 16 couplings, out to 6.7 Å, which take in those of longer bonds. Of the couplings, 5 are too small to tell from none, and taken as none. The fit misses the energies by 0.09 meV per spin, where those energies span 12 meV per spin.", "All of one atom's couplings add up to: Mn1 +15.3, Mn2 +13.2 meV.", "In the model this order is stable against every small turn, so no spiral, canting or other order lies lower.", "The magnons are from linear spin-wave theory without anisotropy. Their stiffness is the geometric mean of three principal values that run from 18 to 83 meV Å².", "The remaining notes are on the crystal's structure and ground state.", "The crystal's relaxation moved far from the starting structure."]}, "run_times": {"this_property": ["r²SCAN+U+rVV10 single point, 25 runs (spin-polarised): from 22 s (24 atoms, 72 k-points) to 81 s (48 atoms, 36 k-points) on 16 vCPUs (AMD EPYC), summing to 19 min.", "UppASD, classical Heisenberg Monte Carlo temperature scan with the model's ground state and spin waves (4 spins and 22 couplings per cell, supercells of some thousands of spins): 14 s on 16 vCPUs (Intel Xeon).", "Together these used 5.1 vCPU-hours."]}}